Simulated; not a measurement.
{"reaction": "Hf(OEt)4 → Hf(OEt)3 + OEt", "what": "Loss of OEt from tetraethoxohafnium as a radical, in the gas", "ligands": {"OEt": "ethoxo"}, "about": "Each species is calculated as one uncharged molecule in vacuum, in its lowest form found, whatever its form in a real solid, liquid or vapour. Molecules are chosen to fill series, and some have never been made.", "series": ["Loss of OEt from M(OEt)4 as a radical, in the gas", "Loss of X from HfX4 as a radical, in the gas", "Loss of OEt from Hf(OEt)3Z as a radical, in the gas", "Loss of OEt from Hf(OEt)Z3 as a radical, in the gas", "Loss of OEt from Hf(OEt)ₙCp₄₋ₙ as a radical, in the gas"], "method": {"program": "The DFT code, in Gaussian basis sets, with all electrons and scalar relativity (X2C).", "structures": "Shapes, conformers and spins were searched with the learned potential OrbMol-v2. The lowest few of each spin were then relaxed in PBE0-D3(BJ), which also gave the harmonic vibrations. That used x2c-TZVPPall on C and H, and the energies' basis on other atoms.", "energies": "Single points on those structures, each with a search for lower electronic states, in x2c-TZVPPall (quadruple zeta from K on) with added diffuse functions, and with no counterpoise correction. Open shells are unrestricted, and so is a singlet where that lowers it. Each species has the spin that is lowest in ωB97M-V, which is the main method. ωB97M(2) is a double hybrid. Its second-order term can fail badly for a partly filled d shell, above all in the first row.", "CCSD(T)": "On restricted Hartree–Fock orbitals, in x2c-TZVPPall, plus MP2's change on going to x2c-QZVPPall with added diffuse functions. Hf to Hg instead have cc-pwCVTZ-PP and cc-pwCVQZ-PP, with core potentials. The valence is correlated, with any shells just under it, and the rest is frozen. It isn't extrapolated to a complete basis.", "thermal_terms": "An ideal gas at 1 bar, of rigid rotors with PBE0-D3(BJ)'s unscaled harmonic vibrations. The entropy of modes under about 100 cm⁻¹ is damped by Grimme's formula. Only one conformer counts, so entropies and free energies of floppy molecules are rough. All the methods share these terms, and the spin–orbit shift.", "charges_and_bond_orders": "Intrinsic charges and spin populations come from the DFT code's own form of intrinsic atomic orbitals, and bond orders are Wiberg–Mayer indices in similar orbitals.", "spin_orbit_coupling": "Its shift is that of self-consistent two-component PBE0, in a triple-zeta basis with spin–orbit core potentials on heavy atoms. A light degenerate radical has its first-order lowering instead, and a free F, Cl or Br atom has its hydride's shift plus that lowering (an atom's from the DFT code's built-in PBE atom)."}, "check_against_measurements": "This reaction counts as unchecked, as the check had too few cases like it. On 30 measured transition metals' bond enthalpies (nearly all to F, Cl or methyl, and none of them to Zr or Hf), ωB97M-V is off by a mean of 18 kJ/mol (4.8%), and passes the marks that were set beforehand.", "check_of_the_search": "Of 139 random reactions that were searched again, with 2.5 times the effort and other random starts, 0 of 263 species and 2 of 32 saddles came out over 4 kJ/mol lower. The largest fall in a barrier was 41 kJ/mol (13%). The reaction enthalpies moved by a mean of 0.1 kJ/mol (0.04%). That leaves out 1 whose repeat hadn't ended.", "products_less_reactants": {"enthalpy_at_298_K_kJ_per_mol": {"ωB97M-V": 484.5, "PBE0-D3(BJ)": 463.8, "r²SCAN-D4": 459.4, "ωB97M(2)": 487.3, "CCSD(T)": 499.3}, "agreement": "The 5 values agree on its sign. They span 40 kJ/mol, or 8% of ωB97M-V's.", "its_parts_kJ_per_mol": {"ωB97M-V electronic energy": 498.3, "spin–orbit shift": -0.1, "PBE0-D3(BJ) zero-point energy": -14.3, "heating to 298 K": 0.6}, "PBE0-D3(BJ)_entropy_at_298_K_J_per_mol_K": 185, "ωB97M-V_Gibbs_energy_at_1_bar_kJ_per_mol": {"298 K": 429, "500 K": 388, "700 K": 347}, "D3(BJ)_dispersion's_part_of_PBE0's_value_kJ_per_mol": 11.6}, "the_broken_bond_in_PBE0-D3(BJ)": {"ligand": "OEt", "distances_Å": {"Hf–O": 1.918}, "bond_order": 0.96, "relaxed_force_constant_N_per_m": 390, "ligand's_intrinsic_charge_e": -0.39, "ligand's_Bader_charge_e": -0.67, "electronic_energy_to_part_the_unrelaxed_fragments_kJ_per_mol": 505, "their_relaxation_afterwards_kJ_per_mol": {"the rest": -23, "the ligand": -5}}, "ceilings_on_the_rate": {"method": "A rough ceiling, as no path was searched: the equilibrium constant, times the rate at which the two products would rejoin if every collision of hard spheres 5 Å across did so, and at most kT/h. A barrier to rejoining, a change of spin or the need to line up makes the real rate lower, perhaps by powers of ten. It's the forward rate alone, in the high-pressure limit, so a small molecule at a reactor's pressure can be far slower, and a surface far faster. The rates aren't checked against measurements, and an error of 10 kJ/mol changes one 8-fold at 300 °C. The methods share their entropies, whose error can be tenfold too, and isn't in the spread.", "200 °C": {"log10_of_the_rate_per_s": {"ωB97M-V": -33.7, "PBE0-D3(BJ)": -31.4, "r²SCAN-D4": -30.9, "ωB97M(2)": -34.0, "CCSD(T)": -35.3}, "spread_across_methods_in_powers_of_ten": 4.4, "in_ωB97M-V": {"set_by": "the products' parting", "ΔH_kJ_per_mol": 483, "log10_of_the_prefactor_of_exp(−ΔH/RT)_per_s": 19.7}}, "300 °C": {"log10_of_the_rate_per_s": {"ωB97M-V": -24.2, "PBE0-D3(BJ)": -22.4, "r²SCAN-D4": -22.0, "ωB97M(2)": -24.5, "CCSD(T)": -25.6}, "spread_across_methods_in_powers_of_ten": 3.6, "in_ωB97M-V": {"set_by": "the products' parting", "ΔH_kJ_per_mol": 482, "log10_of_the_prefactor_of_exp(−ΔH/RT)_per_s": 19.7}}, "400 °C": {"log10_of_the_rate_per_s": {"ωB97M-V": -17.6, "PBE0-D3(BJ)": -16.0, "r²SCAN-D4": -15.7, "ωB97M(2)": -17.8, "CCSD(T)": -18.8}, "spread_across_methods_in_powers_of_ten": 3.1, "in_ωB97M-V": {"set_by": "the products' parting", "ΔH_kJ_per_mol": 481, "log10_of_the_prefactor_of_exp(−ΔH/RT)_per_s": 19.7}}}, "species": [{"species": "Hf(OEt)4", "name": "tetraethoxohafnium", "formula": "C8H20HfO4", "spin": "singlet", "starts_relaxed": {"by the learned potential": 48, "by DFT, until clearly higher": 2}, "in_PBE0-D3(BJ)": {"bonds_to_the_centre": [{"ligand": "OEt", "count": 4, "distances_Å": {"Hf–O": 1.918}, "bond_order": 0.96, "relaxed_force_constant_N_per_m": 390, "ligand's_intrinsic_charge_e": -0.39}], "angles_degrees": {"O–Hf–O": [109, 110]}, "centre's_charge_e": {"intrinsic": 1.56, "Bader": 2.69}, "dipole_moment_D": 0.65, "highest_filled_level_eV": -7.37, "orbital_gap_eV": 7.11, "zero_point_energy_kJ_per_mol": 733.5, "entropy_at_298_K_J_per_mol_K": 653, "strongest_harmonic_infrared_bands_[cm⁻¹,km/mol]": [[521, 207], [1215, 2124], [3004, 382], [3033, 121], [3126, 269]], "atoms_Å": "Hf 0.000 0.000 0.000; C -1.592 0.809 -3.578; C -1.672 1.643 -2.317; O -0.998 1.045 -1.262; H -2.123 1.297 -4.398; H -0.552 0.665 -3.876; H -2.039 -0.174 -3.415; H -1.247 2.638 -2.501; H -2.722 1.793 -2.036; C 1.646 -3.478 -1.186; C 2.029 -2.066 -1.576; O 1.221 -1.126 -0.950; H 0.610 -3.685 -1.463; H 1.745 -3.617 -0.108; H 2.289 -4.204 -1.688; H 1.947 -1.945 -2.663; H 3.076 -1.877 -1.311; C 3.226 1.381 1.994; C 1.811 1.920 1.984; O 0.979 1.159 1.174; H 3.242 0.357 2.372; H 3.642 1.380 0.985; H 3.867 1.994 2.631; H 1.811 2.958 1.629; H 1.410 1.932 3.005; C -2.033 -3.347 0.915; C -2.047 -2.011 1.628; O -1.197 -1.097 1.020; H -2.358 -3.231 -0.121; H -1.026 -3.769 0.912; H -2.702 -4.054 1.409; H -3.066 -1.606 1.639; H -1.745 -2.145 2.674"}}, {"species": "Hf(OEt)3", "name": "triethoxohafnium", "formula": "C6H15HfO3", "spin": "doublet", "⟨S²⟩_in_ωB97M-V": 0.751, "starts_relaxed": {"by the learned potential": 48, "by DFT, until clearly higher": 3}, "in_PBE0-D3(BJ)": {"bonds_to_the_centre": [{"ligand": "OEt", "count": 3, "distances_Å": {"Hf–O": 1.909}, "bond_order": 1.01, "relaxed_force_constant_N_per_m": 406, "ligand's_intrinsic_charge_e": -0.38}], "angles_degrees": {"O–Hf–O": [120]}, "centre's_charge_e": {"intrinsic": 1.13, "Bader": 2.06}, "centre's_intrinsic_spin_population": 1.04, "dipole_moment_D": 0.39, "highest_filled_level_eV": -4.42, "orbital_gap_eV": 3.16, "zero_point_energy_kJ_per_mol": 550.1, "entropy_at_298_K_J_per_mol_K": 559, "strongest_harmonic_infrared_bands_[cm⁻¹,km/mol]": [[527, 88], [1208, 1486], [3014, 245], [3045, 118], [3127, 183]], "atoms_Å": "Hf 0.000 0.000 0.000; C 2.363 -0.557 -3.228; C 1.631 -1.581 -2.390; O 0.916 -0.982 -1.356; H 1.659 0.151 -3.670; H 2.915 -1.043 -4.036; H 3.072 0.003 -2.616; H 0.938 -2.154 -3.017; H 2.344 -2.297 -1.963; C -1.840 -0.502 3.579; C -1.602 -1.499 2.466; O -0.925 -0.923 1.395; H -2.436 0.339 3.221; H -0.891 -0.114 3.955; H -2.372 -0.973 4.409; H -1.022 -2.350 2.842; H -2.559 -1.897 2.109; C 0.827 3.620 -1.525; C 0.138 3.283 -0.221; O 0.027 1.908 -0.039; H 0.265 3.217 -2.370; H 0.908 4.702 -1.650; H 1.832 3.194 -1.549; H 0.698 3.709 0.620; H -0.863 3.729 -0.199"}}, {"species": "OEt", "name": "ethoxyl radical", "formula": "C2H5O", "smiles": "CC[O]", "spin": "doublet", "⟨S²⟩_in_ωB97M-V": 0.754}], "run_times": ["search over shapes, conformers and spins, with the learned potential OrbMol-v2, 3 runs (8 to 33 atoms): 22 to 342 s each on 4 vCPUs (AMD EPYC).", "PBE0-D3(BJ) relaxations and vibrations, in the DFT code, 2 runs (25 to 33 atoms): 409 to 591 s each on 16 vCPUs (AMD EPYC).", "single points in four functionals, with PBE0's charges and bond orders, in the DFT code, 2 runs (25 to 33 atoms): 120 to 182 s each on 16 vCPUs (AMD EPYC).", "PBE0-D3(BJ) relaxations and vibrations, in the DFT code (8 atoms): 45 s on 4 vCPUs (AMD EPYC).", "single points in four functionals, with PBE0's charges and bond orders, in the DFT code (8 atoms): 31 s on 4 vCPUs (AMD EPYC).", "PBE0 single points without and with spin–orbit coupling, in the DFT code (33 atoms): 14 s on 16 vCPUs (AMD EPYC).", "CCSD(T) in a triple-zeta basis, and MP2 in a quadruple-zeta one, in the DFT code, 2 runs (25 to 33 atoms): 63 to 88 s each on one H200.", "PBE0 single points without and with spin–orbit coupling, in the DFT code (25 atoms): 104 s on 8 vCPUs (AMD EPYC).", "PBE0 single points without and with spin–orbit coupling, in the DFT code (8 atoms): 19 s on 4 vCPUs (AMD EPYC).", "CCSD(T) in a triple-zeta basis, and MP2 in a quadruple-zeta one, in the DFT code (8 atoms): 27 s on 8 vCPUs (AMD EPYC).", "PBE0-D3(BJ) single points of the two unrelaxed fragments, in the DFT code (25 atoms): 18 s on 8 vCPUs (AMD EPYC)."]}